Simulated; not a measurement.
{"formula": "Sc2BiSb", "space_group": "P6_3/mmc", "property": "Mössbauer parameters", "of": {"nucleus": "121Sb"}, "method": {"name": "r²SCAN+rVV10", "program": "dft", "known_error": "In our tests its isomer shifts missed 16 measured ones by 0.5 mm/s on average, and its quadrupole couplings missed 83 measured ones of various elements, three of them Sb's, by 10% in the median."}, "notes": ["The parameters are for atoms at rest. Velocities are for the γ ray of 37.13 keV. The coupling is eQVzz, for the ground level's tabulated quadrupole moment Q of −543 mb (Stone, IAEA, INDC(NDS)-0833, 2021).", "The isomer shift is against InSb, from the density at the nucleus by a straight line that is fitted to the measured shifts of 16 sites. In our tests that line put InSb itself at +0.47 mm/s, and not at zero. How well it ranks similar crystals hasn't been tested.", "Spin–orbit coupling is left out, which can move the gradients at and beside Bi and Sb. In our tests it moved some heavy elements' by next to nothing, and Bi's in Bi₂Se₃ by over half."], "caution": "Some of these results are doubtful; see the notes after them.", "values": {"sites": {"Sb": {"isomer_shift_mm_per_s": 1.37, "quadrupole_coupling_mm_per_s": -0.77, "Vzz_1e21_V_per_m2": 1.75, "asymmetry": 0, "Vzz_axis": "along c"}}}, "structure": {"cell": {"a": 4.19, "c": 13.775}, "sites": [["Sc", "4f", "1/3", "2/3", 0.6197], ["Bi", "2c", "1/3", "2/3", 0.25], ["Sb", "2a", 0, 0, 0]], "relaxed_in": "r²SCAN+rVV10", "starting_structure": "a guess, made by putting other elements into another crystal's structure, and relaxing or resizing it with learned potentials"}, "ground_state": {"method": "r²SCAN+rVV10", "program": "dft", "energy_above_hull_meV_per_atom": 0, "magnetic_order": "none"}, "notes_on_the_results": {"notes": ["At Sb, a coarser mesh of k-points changes the quadrupole coupling by 0.06 mm/s.", "By Löwdin's projections, Sb's valence shell holds 1.61 s and 4.13 p electrons, of which the p orbital along the axis of Vzz holds 1.37 electrons, and the two across it 1.38 each on average. These counts move charge from anions to cations, so they compare only between sites with like neighbours, and to about 0.03 electron. In our tests an imbalance of under 0.2 electron followed the gradient poorly. In a few test crystals an s electron was worth about −19 mm/s of shift, and a p electron +1.", "The remaining notes are on the crystal's structure and ground state.", "An estimate puts this formula's other structure higher. It rests on a stored DFT result in the DFT code's r²SCAN, shifted by a fit to the scale of the DFT code's r²SCAN+rVV10. Only the shift depends on a structure that a learned potential relaxed."]}, "run_times": {"this_property": ["r²SCAN+rVV10 single point with electric field gradients, 2 runs (8 atoms): 8 s (1,125 k-points) and 11 s (2,400 k-points) on 16 vCPUs (AMD EPYC).", "r²SCAN+rVV10 single point (8 atoms, 576 k-points): 21 s on 4 vCPUs (AMD EPYC).", "Together these used 6.5 vCPU-minutes."]}}